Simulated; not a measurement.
{"formula": "RbGeH3", "space_group": "P2_1/m", "property": "spin–orbit splittings at the band edges", "method": {"name": "r²SCAN with spin–orbit coupling", "program": "dft", "known_error": "In our tests on 11 semiconductors with no atom heavier than tellurium, r²SCAN's split-off energies were typically 5% under the measured ones (in Carrier and Wei, arXiv:cond-mat/0403409), while its gaps are usually too narrow, and its spin splittings have had only one test against measurement (Sakano et al., arXiv:1205.3005)."}, "notes": ["The bands, and so the gap, were made self-consistent with spin–orbit coupling, with no atom moved.", "The crystal has an inversion, which with time reversal keeps every level twofold, so no band's spins are split.", "Coordinates of k are in the reciprocal axes of the conventional cell.", "The remaining notes are on the crystal's structure and ground state.", "The gap in r²SCAN is typically 20 to 30% too narrow, by our tests."], "structure": {"cell": {"a": 4.961, "b": 5.593, "c": 7.283, "beta": 110.74}, "sites": [["Rb", "2e", 0.1387, 0.25, 0.2508], ["Ge", "2e", 0.3828, 0.25, 0.8187], ["H", "2e", 0.7129, 0.25, 0.8377], ["H", "4f", 0.3061, 0.0434, 0.6553]], "relaxed_in": "r²SCAN", "starting_structure": "a calculated one, made by putting other elements into a structure from the Materials Project or the Crystallography Open Database and relaxing it with the learned potential PET-OMat"}, "values": {"r²SCAN_gap_without_the_coupling_eV": 2.71, "r²SCAN_gap_with_the_coupling_eV": 2.71, "valence_top_at": "Γ", "conduction_bottom_at": "zone-boundary point k = (0, 0, 0.5)", "valence_spin_splitting_meV": 0, "valence_spin_splitting_coefficient_α_eV_Å": 0, "conduction_spin_splitting_meV": 0, "conduction_spin_splitting_coefficient_α_eV_Å": 0}, "ground_state": {"method": "r²SCAN", "program": "dft", "energy_above_hull_meV_per_atom": 0, "magnetic_order": "none"}, "notes_on_the_results": {"notes": ["Without the coupling, neither edge is a threefold level that lies clear of the other bands, so no split-off energy is given."]}, "run_times": {"this_property": ["r²SCAN+SOC single point with band energies (10 atoms, 48 k-points, with a search for the band edges over many further k-points): 12 s on 16 vCPUs (Intel Xeon)."]}}